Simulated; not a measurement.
{"property": "XPS core-level shifts at a defect", "host": "zinc-blende GaAs", "formula": "GaAs", "space_group": "F-43m", "defect": "As on a site of Ga next to S on a site of As", "symbol": "As_Ga–S_As(+1)", "charge": 1, "series": ["Core-level shifts of S in zinc-blende GaAs", "Core-level shifts of the host's atoms around a guest on a site of As next to As on a site of Ga in zinc-blende GaAs"], "method": "Every value is calculated by DFT, and not measured, in the plane-wave PAW program VASP 6.6.1. The cell has 216 sites, on a lattice from r²SCAN in our DFT code, with one mean-value k-point, a cutoff of 410 eV, a finer grid for the density than usual and the PAW files As_GW, Ga_GW and S_GW. The Ga that gets a hole has Ga_d_GW instead, whose d shell is in the valence, both with the hole and without, but not in the relaxation or the table of atoms. The start is the lowest state of this charge in an earlier search of many sites, shapes and spins, in r²SCAN and HSE06. Its relaxation is in the meta-GGA r²SCAN, as a closed shell. That state's bonds, charges and core levels are used to choose at most three atoms, within 5.5 Å of the defect. On that structure, r²SCAN, the screened hybrid HSE06 and the GGA PBEsol give each one's binding energy as the difference of two total energies (ΔSCF), without and with a whole core hole. Its electron leaves the cell, the valence electrons relax, and the atoms and the other core electrons are held. The hole has no spin, and there is no spin–orbit coupling. Such an energy holds a constant of the PAW file, so only its shift is given, from a reference in the same supercell. Our own code aligns each cell with the perfect one by its far atoms' core levels, and takes out the potential of a charged defect's images, as Kumagai and Oba's point charges (Phys. Rev. B 89, 195205) in the crystal's calculated static permittivity. Bader charges are from critic2, with the smooth valence density summed in the whole density's basins, so they can differ from all-electron ones. The warm-ups start from neutral atoms' density, which in a charged cell draws a harmless warning from VASP's mixer (BRMIX).", "definitions": "A positive shift is to a higher binding energy. It's that between two peaks of one sample, with one Fermi level, in the limit of few defects. A defect that moves the Fermi level also moves all the peaks together, which isn't counted. A charged defect's own potential is counted, with no screening by free carriers or by a nearby defect of the other sign. The initial-state part is from the Kohn–Sham core level in the ground state, and the screening part is the rest, which is negative where the electrons screen the hole better than at the reference. The final state is the one that an SCF with a closed shell reached, and there are no satellites, widths or intensities. Few atoms lie beside a dilute defect, so a shift doesn't show that its peak could be seen. A small v is a vacancy.", "lab_check": "This method missed its lab check, whose mark was a mean miss of 25%. On 36 shifts of a host's atom with one or two known bonds changed, r²SCAN's mean miss was 0.63 eV, or 56% of the measured shifts' mean size (59% in HSE06 and 52% in PBEsol). Of the 34 that were measured at 0.3 eV or more, it gave 33 the right sign and 1 almost no shift, but it gave the smaller shift of Si–H in silicon the wrong sign. All are lines of O, C, Si, Ge or As, so no metal's line was checked, and none was measured at a lone defect in a bulk crystal. They are of the same bond at a surface, at an interface or in a film, where its strain, screening and charge differ. Our shift was too large in 13 of the 14 where our defect was charged (mostly O–H), and too small in 15 of the 22 where it was neutral. On 6 shifts between two forms of a guest, mostly in heavily doped or implanted samples, r²SCAN's mean miss was 2.55 eV (89%), with every sign right. Most of that miss is from two shifts in SiO₂ between forms of opposite charge, which it made about 2.5 times too large.", "known_error": "In our tests in r²SCAN, a cell about twice as large moved 35 shifts at 16 charged defects by a mean 0.02 eV (1.5% of their mean size) and at most 0.08, and 12 shifts at 6 neutral ones by a mean 0.04 eV (6%) and at most 0.15, at a deep defect in silicon. A cutoff of 600 eV with harder PAW files for the light elements moved 20 shifts by a mean 0.01 eV (0.7%). Like atoms' core levels in the perfect cells differ by up to 0.04 eV, and mostly by under 0.01, so a shift of under 0.1 eV means little. Searching 61 defects again, with three times the random moves, found a lower state at 7 of their 183 stable charges (4%).", "notes": ["With one k-point, atoms that should be alike beside a deep defect in silicon can differ in their places and shifts, and the most shifted of them is the one given. This host's narrow gap probably gives it the same error.", "In our tests on a few gas molecules, the frozen core of this PAW file for S made S 2p shifts about 6% larger than all-electron ΔSCF's in PySCF.", "This PAW file for As freezes the shallow 3d shell that holds the hole, which can put its shifts off, above all beside O or F. "], "lines": [{"line": "S 2p", "atom": "S1", "which": "the defect's own S", "neighbours_in_r²SCAN": "3 Ga at 2.35 to 2.36 Å", "Bader_charge_in_r²SCAN_e": -0.88, "against": "the line of S_As(+1) in the same crystal", "shift_eV": {"r²SCAN": -0.86, "HSE06": -0.88, "PBEsol": -0.76}, "agreement_between_methods": "The three methods agree on the sign. They span 0.12 eV, or 14% of their mean size.", "parts_in_r²SCAN_eV": {"initial_state": -0.98, "screening": 0.12}, "alignment_and_images_included_in_r²SCAN_eV": 0.0, "reference_sites_in_r²SCAN": [{"neighbours": "4 Ga at 2.48 to 2.49 Å", "Bader_charge_e": -0.87}]}, {"line": "As 3d", "atom": "As2", "which": "part of the defect itself, on no site of As's own or sharing one", "neighbours_in_r²SCAN": "3 As at 2.48 to 2.49 Å and 1 S at 3.05 Å", "Bader_charge_in_r²SCAN_e": 0.17, "against": "the line of As in the perfect crystal", "note": "With the hole the far atoms feel only part of the charge that they do of a hole in the perfect crystal (74% in PBEsol). So some charge may have fallen towards that hole, or another final state may lie close by, and this shift is less sure.", "shift_eV": {"r²SCAN": 1.15, "HSE06": 1.18, "PBEsol": 1.01}, "agreement_between_methods": "The three methods agree on the sign. They span 0.17 eV, or 15% of their mean size.", "parts_in_r²SCAN_eV": {"initial_state": 1.2, "screening": -0.05}, "alignment_and_images_included_in_r²SCAN_eV": 0.17, "reference_sites_in_r²SCAN": [{"neighbours": "4 Ga at 2.45 Å", "Bader_charge_e": -0.67}]}, {"line": "Ga 2p", "atom": "Ga5", "which": "the Ga whose bonds the defect changes most, or one of several such, which is on or near a site of its own, 2.4 Å from the nearest part of the defect", "neighbours_in_r²SCAN": "1 S at 2.36 Å and 3 As at 2.42 to 2.46 Å", "Bader_charge_in_r²SCAN_e": 0.78, "against": "the line of Ga in the perfect crystal", "shift_eV": {"r²SCAN": 0.45, "HSE06": 0.45, "PBEsol": 0.41}, "agreement_between_methods": "The three methods agree on the sign. They span 0.04 eV, or 9% of their mean size.", "parts_in_r²SCAN_eV": {"initial_state": 0.38, "screening": 0.07}, "alignment_and_images_included_in_r²SCAN_eV": 0.17, "reference_sites_in_r²SCAN": [{"neighbours": "4 As at 2.45 Å", "Bader_charge_e": 0.67}]}], "structure_in_r²SCAN": {"shape": "One S lies 0.60 Å from a 4-fold site of As, with 3 Ga at 2.35 to 2.36 Å. One As lies on a 4-fold site of Ga, with 3 As at 2.48 to 2.49 Å and 1 S at 3.05 Å. Those two atoms are 3.05 Å apart.", "largest_force_eV_per_Å": 0.02, "triplet_above_the_closed_shell_at_this_structure_and_k_point_eV": 1.53, "nearest_and_most_shifted_atoms": {"columns": "atom, x, y and z (Å from the defect's middle), Bader charge (e), and initial-state shift (eV; As 3d, Ga 2p and S 2p) from its own site in the perfect crystal, or for one of the defect's own atoms from its reference. The initial-state shifts of Ga are rough here, with the d shell frozen, which has moved them by up to 0.6 eV, or more than their size", "rows": ["S1 0.876 0.885 0.877 -0.88 -0.98", "As2 -0.876 -0.885 -0.877 +0.17 +1.20", "Ga3 2.038 2.042 -0.811 +0.78 +0.42", "Ga4 -0.812 2.044 2.038 +0.78 +0.42", "Ga5 2.036 -0.809 2.035 +0.78 +0.43", "As6 0.443 -2.368 -2.370 -0.50 +0.62", "As7 -2.370 -2.368 0.442 -0.50 +0.62", "As8 -2.361 0.444 -2.361 -0.50 +0.62", "As9 0.574 3.443 3.440 -0.65 +0.15", "As10 3.441 3.442 0.573 -0.65 +0.15", "As11 3.441 0.572 3.440 -0.65 +0.14", "Ga12 -0.869 -3.701 1.915 +0.67 +0.32", "Ga13 1.915 -3.701 -0.870 +0.67 +0.32", "Ga14 -3.702 -0.867 1.913 +0.67 +0.33", "Ga15 1.914 -0.867 -3.702 +0.67 +0.33", "Ga16 -0.867 1.916 -3.701 +0.67 +0.32"]}, "references": {"S_As(+1)": "One S lies on a 4-fold site of As, with 4 Ga at 2.48 to 2.49 Å."}, "primitive_cell_Å": ["2.8340 -2.8341 0.0000", "-2.8340 0.0000 -2.8340", "2.8340 2.8341 0.0000"], "supercell_matrix": [[3, 6, 3], [3, 0, 3], [3, 0, -3]], "nearest_image_Å": 17}, "run_times": ["r²SCAN relaxation in VASP, with core levels and a triplet's single point, 2 runs (216 atoms): 1,385 to 1,499 s each on 16 vCPUs (AMD EPYC).", "r²SCAN relaxation of the perfect cell in VASP, with core levels (216 atoms): 655 s on 16 vCPUs (AMD EPYC).", "r²SCAN single point in VASP, and its Bader charges in critic2, 3 runs (216 atoms): 726 to 1,073 s each on 16 vCPUs (AMD EPYC).", "r²SCAN single points without a core hole and with each, in VASP, from a semilocal warm-up, 5 runs (216 atoms): 659 to 1,392 s each on 16 vCPUs (AMD EPYC, Intel Xeon).", "HSE06 single point without a core hole, in VASP, from a semilocal warm-up, 5 runs (216 atoms): 1,531 to 3,568 s each on 16 vCPUs (AMD EPYC, Intel Xeon).", "HSE06 single point with a core hole, in VASP, from a semilocal warm-up, 6 runs (216 atoms): 1,613 to 2,779 s each on 16 vCPUs (AMD EPYC, Intel Xeon).", "PBEsol single points without a core hole and with each, in VASP, from a semilocal warm-up, 5 runs (216 atoms): 494 to 687 s each on 16 vCPUs (AMD EPYC, Intel Xeon).", "PBEsol single point without a core hole, in VASP, from a semilocal warm-up (216 atoms): 140 s on 16 vCPUs (Intel Xeon)."]}